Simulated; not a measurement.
{"formula": "Zn4B6O12S", "space_group": "I-43m", "property": "Seebeck coefficient against doping and temperature", "of": {"carriers": "electrons"}, "method": {"name": "Boltzmann equation at a constant relaxation time, on HSE06's bands with spin–orbit coupling, as our own script fitted them to its levels and r²SCAN's", "program": "The DFT code and BoltzTraP2 26.3.1"}, "notes": ["BoltzTraP2 interpolated the bands from 48 k-points that symmetry leaves distinct, and misses further points near the edges by about 2 meV.", "Each mass is that of one parabolic band with as many electrons and the same conductivity or Seebeck coefficient.", "While one sign of carrier conducts, the coefficient depends on how the relaxation time changes with energy, and not on its length. The second set of values has scattering in proportion to the density of states, which in doped crystals missed measurements by more, nearly always falling short, and sometimes had the wrong sign.", "The highest power factor is sought among the dopings of 10¹⁷ to 10²¹ per cm³ that give the coefficient the carriers' own sign, and leave the Fermi level within 0.5 eV of the gap.", "Doping only moves the Fermi level in the static crystal's bands, which is crude at 10²¹ per cm³. Phonon drag and polarons are left out, and whether the crystal can be so doped or so heated isn't calculated.", "The remaining notes are on the crystal's structure and ground state.", "The gap in r²SCAN is typically 20 to 30% too narrow, by our tests."], "caution": "Some of these results are doubtful; see the notes after them.", "values": {"net_doping_per_cm3": [1e+18, 1e+19, 1e+20, 1e+21], "seebeck_coefficient_microvolt_per_K": {"300 K": [-407, -216, -71, null], "600 K": [-498, -302, -128, null], "900 K": [-552, -355, -171, null]}, "seebeck_coefficient_with_scattering_by_density_of_states_microvolt_per_K": {"300 K": [-357, -172, -44, null], "600 K": [-447, -253, -87, null], "900 K": [-498, -302, -122, null]}, "conductivity_over_relaxation_time_1e18_per_ohm_m_s": {"300 K": [0.054, 0.53, 5.0, null], "600 K": [0.051, 0.51, 4.9, null], "900 K": [0.049, 0.49, 4.7, null]}, "fermi_level_above_the_conduction_band_bottom_eV": {"300 K": [-0.06, 0.01, 0.14, null], "600 K": [-0.17, -0.04, 0.13, null], "900 K": [-0.31, -0.12, 0.1, null]}, "conductivity_mass_in_electron_masses": {"300 K": [0.53, 0.53, 0.56, null], "600 K": [0.55, 0.55, 0.58, null], "900 K": [0.58, 0.58, 0.6, null]}, "seebeck_mass_in_electron_masses": {"300 K": [0.51, 0.51, 0.52, null], "600 K": [0.52, 0.52, 0.53, null], "900 K": [0.53, 0.53, 0.53, null]}, "highest_power_factor_over_relaxation_time_1e10_W_per_m_K2_s": {"300 K": 2.9, "600 K": 8.0, "900 K": 14}, "doping_at_that_power_factor_per_cm3": {"300 K": 3e+19, "600 K": 9e+19, "900 K": 2e+20}, "seebeck_coefficient_at_that_power_factor_microvolt_per_K": {"300 K": -130, "600 K": -135, "900 K": -142}, "gap_of_these_bands_eV": 6.53}, "structure": {"cell": {"a": 7.622}, "sites": [["Zn", "8c", 0.1711, 0.1711, 0.1711], ["B", "12d", 0.25, 0.5, 0], ["O", "24g", 0.1429, 0.1429, 0.425], ["S", "2a", 0, 0, 0]], "relaxed_in": "r²SCAN", "starting_structure": "a measured one from the Crystallography Open Database"}, "ground_state": {"method": "r²SCAN", "program": "dft", "energy_above_hull_meV_per_atom": 0, "magnetic_order": "none"}, "notes_on_the_results": {"notes": ["The bands are r²SCAN's, corrected by a fit to HSE06's own levels at 46 k-points. Near the edges the fit misses a point that is left out of it by about 10 meV, on average.", "The bands have a gap of 6.53 eV, against a gap of 5.36 eV in r²SCAN with spin–orbit coupling.", "Within 0.3 eV of their bottom, the conduction bands have minima at Γ (one valley). Near the valence band's top the fit misses one of HSE06's own levels by 54 meV.", "A null Seebeck coefficient at one doping is where the Fermi level would lie over 0.5 eV beyond the gap, which wasn't calculated."], "on_the_method": {"known_error": "In our only tests with gaps over 1 eV in r²SCAN, on three oxides and TiCoSb, whose gaps reach 2.2 eV, it fell short of all 14 measured coefficients, typically by a third."}}, "run_times": {"this_property": ["r²SCAN+SOC single point with band energies, 5 runs (23 atoms, 4×4×4 k-mesh): from 12 s (bands at 6 k-points) to 40 s (bands at 53 k-points) on 16 vCPUs, summing to 1.9 min.", "Gaussian-process model of a hybrid's correction to the bands, 4 runs: 1 to 2 s each on 4 vCPUs (AMD EPYC), summing to 6 s.", "HSE06+SOC single point with band energies, 4 runs (23 atoms, 3×3×3 k-mesh, light settings): from 4.3 min (bands at 9 k-points) to 5.3 min (bands at 12 k-points) on 16 vCPUs (AMD EPYC), summing to 19 min.", "BoltzTraP2, band interpolation and Boltzmann transport (23 atoms, 26 bands, 48 irreducible k-points): 9 s on 4 vCPUs (AMD EPYC).", "BoltzTraP2, band interpolation and search for valleys (23 atoms, 26 bands, 48 irreducible k-points): 3 s on 4 vCPUs (AMD EPYC).", "Together these used 5.6 vCPU-hours."]}}